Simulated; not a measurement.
{"series": "A molecule breaks one of a surface atom's bonds (the proton's relay: none; the surface: Si(100)-(2×1), with one Cl on each dimer atom; the site: 1; the bond: to *Si (a back bond); the atom's end groups: Cl₂; the atom's bonds to the solid: 2; the earlier steps: 1 × Cl₂)", "what_changes": "the etchant", "about": "These values are gathered from the members' own records, and the series may have further members that aren't given here. A pair of members is compared in the methods that have both. The methods disagree on it if two put it in opposite orders, each by more than any stated margin, and it's otherwise too close to tell if one is within that margin. Signs are counted likewise. A percentage is null where the mean size is within the margin. Agreement between methods doesn't show that they're right.", "quantities": [{"quantity": "the barrier from the lowest earlier minimum on the surface to the saddle, in eV", "methods_and_checks": [{"for": ["Br₂"], "about": "Plane-wave PAW DFT on slabs in VASP 6.6.1, with no zero-point terms. A learned potential proposed the structures, r²SCAN+rVV10 converged them, and any other method is a single point on those. Where 17 saddles from the same search were set against experiments, mostly for small molecules on silicon and metals, r²SCAN+rVV10's energy from the gas was off by 0.38 eV on average (70% of their mean size), and too low in 16. Against seven measured activation energies of eliminations from silanes, halodisilanes and germanes in the gas, r²SCAN+rVV10 with zero-point terms was off by 0.18 eV on average (8%), and missed our mark on the changes between like reactions (0.28 eV off, or about 100% of their mean size). On those molecules ωB97M-V (7%) and CCSD(T) (5%) met our marks. The highest step of one atom's removal didn't predict the measured activation energies of eight whole etches of Si and SiO₂, and missed our mark. Three of those, all by halogens or their atoms, had a stage for which no path to a stable product was found, and the other five were off by 0.8 eV on average (about 80%). These checks, and any counts of repeated searches, are from calculations in our DFT code, another code. The quickest 26 of 28 steps that were searched afresh in both codes had the same sort of outcome, though in one a search found only a part of the path. Their r²SCAN+rVV10 barriers and other energies differed by a mean 0.018 eV (under 2%), and by at most 0.05 eV but for two reaction energies (0.13 and 0.28 eV), whose searches probably found different products. The other 2 weren't compared. RPBE has no dispersion term, so can put a state that dispersion binds, as it does a large adsorbed molecule, far too high. The methods' agreement is therefore also counted without it."}, {"for": ["F₂", "HF", "H₂O"], "about": "Plane-wave PAW DFT on slabs in VASP 6.6.1, with no zero-point terms. A learned potential proposed the structures, r²SCAN+rVV10 converged them, and any other method is a single point on those. Where 17 saddles from the same search were set against experiments, mostly for small molecules on silicon and metals, r²SCAN+rVV10's energy from the gas was off by 0.38 eV on average (70% of their mean size), and too low in 16. Against seven measured activation energies of eliminations from silanes, halodisilanes and germanes in the gas, r²SCAN+rVV10 with zero-point terms was off by 0.18 eV on average (8%), and missed our mark on the changes between like reactions (0.28 eV off, or about 100% of their mean size). On those molecules ωB97M-V (7%) and CCSD(T) (5%) met our marks. The highest step of one atom's removal didn't predict the measured activation energies of eight whole etches of Si and SiO₂, and missed our mark. Three of those, all by halogens or their atoms, had a stage for which no path to a stable product was found, and the other five were off by 0.8 eV on average (about 80%). These checks, and any counts of repeated searches, are from calculations in our DFT code, another code. The quickest 26 of 28 steps that were searched afresh in both codes had the same sort of outcome, though in one a search found only a part of the path. Their r²SCAN+rVV10 barriers and other energies differed by a mean 0.018 eV (under 2%), and by at most 0.05 eV but for two reaction energies (0.13 and 0.28 eV), whose searches probably found different products. The other 2 weren't compared. RPBE has no dispersion term, so can put a state that dispersion binds, as it does a large adsorbed molecule, far too high. The methods' agreement is therefore also counted without it. A value “on a cluster” is a hybrid's on the slab, corrected to the named method on a cluster that is cut from it, and so isn't independent of that hybrid's."}], "members": [{"member": "Br₂", "note": "No path was found. A search for the etchant's first reaction there has a record of its own. Its layer is crowded, and the value includes that strain or its relief."}, {"member": "F₂", "note": "Its own record lists a doubt. Its saddle is very loose, or another motion's. Its layer is crowded, and the value includes that strain or its relief.", "r²SCAN+rVV10": 0.36, "CCSD(T) on a cluster": 0.45, "HSE06-D3(BJ)": 0.44, "rev-vdW-DF2": 0.42, "RPBE": 0.68, "ωB97M-V on a cluster": 0.4}, {"member": "HF", "note": "Its own record lists a doubt. Its layer is crowded, and the value includes that strain or its relief.", "r²SCAN+rVV10": 1.15, "CCSD(T) on a cluster": 1.43, "HSE06-D3(BJ)": 1.25, "rev-vdW-DF2": 1.13, "RPBE": 1.44, "ωB97M-V on a cluster": 1.29}, {"member": "H₂O", "note": "Its own record lists a doubt. It counts from an adsorbed form off the path, and 0.18 eV of it in r²SCAN+rVV10 is only the rise from there to the path's start. Its layer is crowded, and the value includes that strain or its relief.", "r²SCAN+rVV10": 0.42, "CCSD(T) on a cluster": 0.39, "HSE06-D3(BJ)": 0.34, "rev-vdW-DF2": 0.37, "RPBE": 0.31, "ωB97M-V on a cluster": 0.37}], "agreement": {"margin": 0.03, "all methods but CCSD(T) on a cluster and RPBE and ωB97M-V on a cluster": {"on_each_member's_sign": {"agree": 3, "disagree": 0}, "on_each_pair's_order": {"agree": 2, "disagree": 1}}, "all methods": {"on_each_member's_sign": {"agree": 3, "disagree": 0}, "on_each_pair's_order": {"agree": 2, "disagree": 1}}, "HSE06-D3(BJ) against r²SCAN+rVV10": {"on_each_member's_sign": {"agree": 3, "disagree": 0}, "on_each_pair's_order": {"agree": 2, "disagree": 1}, "mean_difference": 0.0333, "mean_absolute_difference_as_percent_of_the_mean_size": 13.5, "mean_absolute_difference_in_changes_between_members_as_percent_of_their_mean_size": 22.8}, "rev-vdW-DF2 against r²SCAN+rVV10": {"on_each_member's_sign": {"agree": 3, "disagree": 0}, "on_each_pair's_order": {"agree": 2, "disagree": 1}, "mean_difference": -0.00333, "mean_absolute_difference_as_percent_of_the_mean_size": 6.7, "mean_absolute_difference_in_changes_between_members_as_percent_of_their_mean_size": 13.9}, "CCSD(T) on a cluster against r²SCAN+rVV10": {"on_each_member's_sign": {"agree": 3, "disagree": 0}, "on_each_pair's_order": {"agree": 2, "disagree": 1}, "mean_difference": 0.113, "mean_absolute_difference_as_percent_of_the_mean_size": 20.7, "mean_absolute_difference_in_changes_between_members_as_percent_of_their_mean_size": 39.2}, "RPBE against r²SCAN+rVV10": {"on_each_member's_sign": {"agree": 3, "disagree": 0}, "on_each_pair's_order": {"agree": 2, "disagree": 1}, "mean_difference": 0.167, "mean_absolute_difference_as_percent_of_the_mean_size": 37.3, "mean_absolute_difference_in_changes_between_members_as_percent_of_their_mean_size": 54.4}, "ωB97M-V on a cluster against r²SCAN+rVV10": {"on_each_member's_sign": {"agree": 3, "disagree": 0}, "on_each_pair's_order": {"agree": 2, "disagree": 0, "too_close_to_tell": 1}, "mean_difference": 0.0433, "mean_absolute_difference_as_percent_of_the_mean_size": 11.9, "mean_absolute_difference_in_changes_between_members_as_percent_of_their_mean_size": 24.1}}}, {"quantity": "the largest rise on the whole way from the reactants to the products, any desorption included, in eV", "methods_and_checks": [{"for": ["Br₂"], "about": "Plane-wave PAW DFT on slabs in VASP 6.6.1, with no zero-point terms. A learned potential proposed the structures, r²SCAN+rVV10 converged them, and any other method is a single point on those. Where 17 saddles from the same search were set against experiments, mostly for small molecules on silicon and metals, r²SCAN+rVV10's energy from the gas was off by 0.38 eV on average (70% of their mean size), and too low in 16. Against seven measured activation energies of eliminations from silanes, halodisilanes and germanes in the gas, r²SCAN+rVV10 with zero-point terms was off by 0.18 eV on average (8%), and missed our mark on the changes between like reactions (0.28 eV off, or about 100% of their mean size). On those molecules ωB97M-V (7%) and CCSD(T) (5%) met our marks. The highest step of one atom's removal didn't predict the measured activation energies of eight whole etches of Si and SiO₂, and missed our mark. Three of those, all by halogens or their atoms, had a stage for which no path to a stable product was found, and the other five were off by 0.8 eV on average (about 80%). These checks, and any counts of repeated searches, are from calculations in our DFT code, another code. The quickest 26 of 28 steps that were searched afresh in both codes had the same sort of outcome, though in one a search found only a part of the path. Their r²SCAN+rVV10 barriers and other energies differed by a mean 0.018 eV (under 2%), and by at most 0.05 eV but for two reaction energies (0.13 and 0.28 eV), whose searches probably found different products. The other 2 weren't compared. RPBE has no dispersion term, so can put a state that dispersion binds, as it does a large adsorbed molecule, far too high. The methods' agreement is therefore also counted without it."}, {"for": ["F₂", "HF", "H₂O"], "about": "Plane-wave PAW DFT on slabs in VASP 6.6.1, with no zero-point terms. A learned potential proposed the structures, r²SCAN+rVV10 converged them, and any other method is a single point on those. Where 17 saddles from the same search were set against experiments, mostly for small molecules on silicon and metals, r²SCAN+rVV10's energy from the gas was off by 0.38 eV on average (70% of their mean size), and too low in 16. Against seven measured activation energies of eliminations from silanes, halodisilanes and germanes in the gas, r²SCAN+rVV10 with zero-point terms was off by 0.18 eV on average (8%), and missed our mark on the changes between like reactions (0.28 eV off, or about 100% of their mean size). On those molecules ωB97M-V (7%) and CCSD(T) (5%) met our marks. The highest step of one atom's removal didn't predict the measured activation energies of eight whole etches of Si and SiO₂, and missed our mark. Three of those, all by halogens or their atoms, had a stage for which no path to a stable product was found, and the other five were off by 0.8 eV on average (about 80%). These checks, and any counts of repeated searches, are from calculations in our DFT code, another code. The quickest 26 of 28 steps that were searched afresh in both codes had the same sort of outcome, though in one a search found only a part of the path. Their r²SCAN+rVV10 barriers and other energies differed by a mean 0.018 eV (under 2%), and by at most 0.05 eV but for two reaction energies (0.13 and 0.28 eV), whose searches probably found different products. The other 2 weren't compared. RPBE has no dispersion term, so can put a state that dispersion binds, as it does a large adsorbed molecule, far too high. The methods' agreement is therefore also counted without it. A value “on a cluster” is a hybrid's on the slab, corrected to the named method on a cluster that is cut from it, and so isn't independent of that hybrid's."}], "members": [{"member": "Br₂", "note": "No path was found. A search for the etchant's first reaction there has a record of its own. Its layer is crowded, and the value includes that strain or its relief."}, {"member": "F₂", "note": "Its own record lists a doubt. Its saddle is very loose, or another motion's. Its layer is crowded, and the value includes that strain or its relief.", "r²SCAN+rVV10": 0.36, "CCSD(T) on a cluster": 0.45, "HSE06-D3(BJ)": 0.44, "rev-vdW-DF2": 0.42, "RPBE": 0.74, "ωB97M-V on a cluster": 0.4}, {"member": "HF", "note": "Its own record lists a doubt. Its layer is crowded, and the value includes that strain or its relief.", "r²SCAN+rVV10": 1.15, "CCSD(T) on a cluster": 1.43, "HSE06-D3(BJ)": 1.25, "rev-vdW-DF2": 1.13, "RPBE": 1.5, "ωB97M-V on a cluster": 1.29}, {"member": "H₂O", "note": "Its own record lists a doubt. It counts from an adsorbed form off the path, and 0.18 eV of it in r²SCAN+rVV10 is only the rise from there to the path's start. Its layer is crowded, and the value includes that strain or its relief.", "r²SCAN+rVV10": 0.42, "CCSD(T) on a cluster": 0.39, "HSE06-D3(BJ)": 0.34, "rev-vdW-DF2": 0.37, "RPBE": 0.73, "ωB97M-V on a cluster": 0.37}], "agreement": {"margin": 0.03, "all methods but CCSD(T) on a cluster and RPBE and ωB97M-V on a cluster": {"on_each_member's_sign": {"agree": 3, "disagree": 0}, "on_each_pair's_order": {"agree": 2, "disagree": 1}}, "all methods": {"on_each_member's_sign": {"agree": 3, "disagree": 0}, "on_each_pair's_order": {"agree": 2, "disagree": 1}}, "HSE06-D3(BJ) against r²SCAN+rVV10": {"on_each_member's_sign": {"agree": 3, "disagree": 0}, "on_each_pair's_order": {"agree": 2, "disagree": 1}, "mean_difference": 0.0333, "mean_absolute_difference_as_percent_of_the_mean_size": 13.5, "mean_absolute_difference_in_changes_between_members_as_percent_of_their_mean_size": 22.8}, "rev-vdW-DF2 against r²SCAN+rVV10": {"on_each_member's_sign": {"agree": 3, "disagree": 0}, "on_each_pair's_order": {"agree": 2, "disagree": 1}, "mean_difference": -0.00333, "mean_absolute_difference_as_percent_of_the_mean_size": 6.7, "mean_absolute_difference_in_changes_between_members_as_percent_of_their_mean_size": 13.9}, "CCSD(T) on a cluster against r²SCAN+rVV10": {"on_each_member's_sign": {"agree": 3, "disagree": 0}, "on_each_pair's_order": {"agree": 2, "disagree": 1}, "mean_difference": 0.113, "mean_absolute_difference_as_percent_of_the_mean_size": 20.7, "mean_absolute_difference_in_changes_between_members_as_percent_of_their_mean_size": 39.2}, "RPBE against r²SCAN+rVV10": {"on_each_member's_sign": {"agree": 3, "disagree": 0}, "on_each_pair's_order": {"agree": 2, "disagree": 0, "too_close_to_tell": 1}, "mean_difference": 0.347, "mean_absolute_difference_as_percent_of_the_mean_size": 53.9, "mean_absolute_difference_in_changes_between_members_as_percent_of_their_mean_size": 8.9}, "ωB97M-V on a cluster against r²SCAN+rVV10": {"on_each_member's_sign": {"agree": 3, "disagree": 0}, "on_each_pair's_order": {"agree": 2, "disagree": 0, "too_close_to_tell": 1}, "mean_difference": 0.0433, "mean_absolute_difference_as_percent_of_the_mean_size": 11.9, "mean_absolute_difference_in_changes_between_members_as_percent_of_their_mean_size": 24.1}}}, {"quantity": "the saddle's energy from the gas, in eV", "methods_and_checks": [{"for": ["Br₂"], "about": "Plane-wave PAW DFT on slabs in VASP 6.6.1, with no zero-point terms. A learned potential proposed the structures, r²SCAN+rVV10 converged them, and any other method is a single point on those. Where 17 saddles from the same search were set against experiments, mostly for small molecules on silicon and metals, r²SCAN+rVV10's energy from the gas was off by 0.38 eV on average (70% of their mean size), and too low in 16. Against seven measured activation energies of eliminations from silanes, halodisilanes and germanes in the gas, r²SCAN+rVV10 with zero-point terms was off by 0.18 eV on average (8%), and missed our mark on the changes between like reactions (0.28 eV off, or about 100% of their mean size). On those molecules ωB97M-V (7%) and CCSD(T) (5%) met our marks. The highest step of one atom's removal didn't predict the measured activation energies of eight whole etches of Si and SiO₂, and missed our mark. Three of those, all by halogens or their atoms, had a stage for which no path to a stable product was found, and the other five were off by 0.8 eV on average (about 80%). These checks, and any counts of repeated searches, are from calculations in our DFT code, another code. The quickest 26 of 28 steps that were searched afresh in both codes had the same sort of outcome, though in one a search found only a part of the path. Their r²SCAN+rVV10 barriers and other energies differed by a mean 0.018 eV (under 2%), and by at most 0.05 eV but for two reaction energies (0.13 and 0.28 eV), whose searches probably found different products. The other 2 weren't compared. RPBE has no dispersion term, so can put a state that dispersion binds, as it does a large adsorbed molecule, far too high. The methods' agreement is therefore also counted without it."}, {"for": ["F₂", "HF", "H₂O"], "about": "Plane-wave PAW DFT on slabs in VASP 6.6.1, with no zero-point terms. A learned potential proposed the structures, r²SCAN+rVV10 converged them, and any other method is a single point on those. Where 17 saddles from the same search were set against experiments, mostly for small molecules on silicon and metals, r²SCAN+rVV10's energy from the gas was off by 0.38 eV on average (70% of their mean size), and too low in 16. Against seven measured activation energies of eliminations from silanes, halodisilanes and germanes in the gas, r²SCAN+rVV10 with zero-point terms was off by 0.18 eV on average (8%), and missed our mark on the changes between like reactions (0.28 eV off, or about 100% of their mean size). On those molecules ωB97M-V (7%) and CCSD(T) (5%) met our marks. The highest step of one atom's removal didn't predict the measured activation energies of eight whole etches of Si and SiO₂, and missed our mark. Three of those, all by halogens or their atoms, had a stage for which no path to a stable product was found, and the other five were off by 0.8 eV on average (about 80%). These checks, and any counts of repeated searches, are from calculations in our DFT code, another code. The quickest 26 of 28 steps that were searched afresh in both codes had the same sort of outcome, though in one a search found only a part of the path. Their r²SCAN+rVV10 barriers and other energies differed by a mean 0.018 eV (under 2%), and by at most 0.05 eV but for two reaction energies (0.13 and 0.28 eV), whose searches probably found different products. The other 2 weren't compared. RPBE has no dispersion term, so can put a state that dispersion binds, as it does a large adsorbed molecule, far too high. The methods' agreement is therefore also counted without it. A value “on a cluster” is a hybrid's on the slab, corrected to the named method on a cluster that is cut from it, and so isn't independent of that hybrid's."}], "members": [{"member": "Br₂", "note": "No path was found. A search for the etchant's first reaction there has a record of its own. Its layer is crowded, and the value includes that strain or its relief."}, {"member": "F₂", "note": "Its own record lists a doubt. Its saddle is very loose, or another motion's. Its layer is crowded, and the value includes that strain or its relief.", "r²SCAN+rVV10": 0.2, "CCSD(T) on a cluster": 0.39, "HSE06-D3(BJ)": 0.41, "rev-vdW-DF2": 0.26, "RPBE": 0.74, "ωB97M-V on a cluster": 0.36}, {"member": "HF", "note": "Its own record lists a doubt. Its layer is crowded, and the value includes that strain or its relief.", "r²SCAN+rVV10": 0.95, "CCSD(T) on a cluster": 1.31, "HSE06-D3(BJ)": 1.11, "rev-vdW-DF2": 0.98, "RPBE": 1.5, "ωB97M-V on a cluster": 1.14}, {"member": "H₂O", "note": "Its own record lists a doubt. Its layer is crowded, and the value includes that strain or its relief.", "r²SCAN+rVV10": 0.1, "CCSD(T) on a cluster": 0.31, "HSE06-D3(BJ)": 0.16, "rev-vdW-DF2": 0.1, "RPBE": 0.73, "ωB97M-V on a cluster": 0.17}], "agreement": {"margin": 0.03, "all methods but CCSD(T) on a cluster and RPBE and ωB97M-V on a cluster": {"on_each_member's_sign": {"agree": 3, "disagree": 0}, "on_each_pair's_order": {"agree": 3, "disagree": 0}}, "all methods": {"on_each_member's_sign": {"agree": 3, "disagree": 0}, "on_each_pair's_order": {"agree": 2, "disagree": 0, "too_close_to_tell": 1}}, "HSE06-D3(BJ) against r²SCAN+rVV10": {"on_each_member's_sign": {"agree": 3, "disagree": 0}, "on_each_pair's_order": {"agree": 3, "disagree": 0}, "mean_difference": 0.143, "mean_absolute_difference_as_percent_of_the_mean_size": 34.4, "mean_absolute_difference_in_changes_between_members_as_percent_of_their_mean_size": 17.6}, "rev-vdW-DF2 against r²SCAN+rVV10": {"on_each_member's_sign": {"agree": 3, "disagree": 0}, "on_each_pair's_order": {"agree": 3, "disagree": 0}, "mean_difference": 0.03, "mean_absolute_difference_as_percent_of_the_mean_size": 7.2, "mean_absolute_difference_in_changes_between_members_as_percent_of_their_mean_size": 7.1}, "CCSD(T) on a cluster against r²SCAN+rVV10": {"on_each_member's_sign": {"agree": 3, "disagree": 0}, "on_each_pair's_order": {"agree": 3, "disagree": 0}, "mean_difference": 0.253, "mean_absolute_difference_as_percent_of_the_mean_size": 60.8, "mean_absolute_difference_in_changes_between_members_as_percent_of_their_mean_size": 20.0}, "RPBE against r²SCAN+rVV10": {"on_each_member's_sign": {"agree": 3, "disagree": 0}, "on_each_pair's_order": {"agree": 2, "disagree": 0, "too_close_to_tell": 1}, "mean_difference": 0.573, "mean_absolute_difference_as_percent_of_the_mean_size": 137.6, "mean_absolute_difference_in_changes_between_members_as_percent_of_their_mean_size": 10.6}, "ωB97M-V on a cluster against r²SCAN+rVV10": {"on_each_member's_sign": {"agree": 3, "disagree": 0}, "on_each_pair's_order": {"agree": 3, "disagree": 0}, "mean_difference": 0.14, "mean_absolute_difference_as_percent_of_the_mean_size": 33.6, "mean_absolute_difference_in_changes_between_members_as_percent_of_their_mean_size": 14.1}}}, {"quantity": "the adsorption energy, in eV", "methods_and_checks": [{"for": ["Br₂"], "about": "Plane-wave PAW DFT on slabs in VASP 6.6.1, with no zero-point terms. A learned potential proposed the structures, r²SCAN+rVV10 converged them, and any other method is a single point on those. Where 17 saddles from the same search were set against experiments, mostly for small molecules on silicon and metals, r²SCAN+rVV10's energy from the gas was off by 0.38 eV on average (70% of their mean size), and too low in 16. Against seven measured activation energies of eliminations from silanes, halodisilanes and germanes in the gas, r²SCAN+rVV10 with zero-point terms was off by 0.18 eV on average (8%), and missed our mark on the changes between like reactions (0.28 eV off, or about 100% of their mean size). On those molecules ωB97M-V (7%) and CCSD(T) (5%) met our marks. The highest step of one atom's removal didn't predict the measured activation energies of eight whole etches of Si and SiO₂, and missed our mark. Three of those, all by halogens or their atoms, had a stage for which no path to a stable product was found, and the other five were off by 0.8 eV on average (about 80%). These checks, and any counts of repeated searches, are from calculations in our DFT code, another code. The quickest 26 of 28 steps that were searched afresh in both codes had the same sort of outcome, though in one a search found only a part of the path. Their r²SCAN+rVV10 barriers and other energies differed by a mean 0.018 eV (under 2%), and by at most 0.05 eV but for two reaction energies (0.13 and 0.28 eV), whose searches probably found different products. The other 2 weren't compared. RPBE has no dispersion term, so can put a state that dispersion binds, as it does a large adsorbed molecule, far too high. The methods' agreement is therefore also counted without it."}, {"for": ["F₂", "HF", "H₂O"], "about": "Plane-wave PAW DFT on slabs in VASP 6.6.1, with no zero-point terms. A learned potential proposed the structures, r²SCAN+rVV10 converged them, and any other method is a single point on those. Where 17 saddles from the same search were set against experiments, mostly for small molecules on silicon and metals, r²SCAN+rVV10's energy from the gas was off by 0.38 eV on average (70% of their mean size), and too low in 16. Against seven measured activation energies of eliminations from silanes, halodisilanes and germanes in the gas, r²SCAN+rVV10 with zero-point terms was off by 0.18 eV on average (8%), and missed our mark on the changes between like reactions (0.28 eV off, or about 100% of their mean size). On those molecules ωB97M-V (7%) and CCSD(T) (5%) met our marks. The highest step of one atom's removal didn't predict the measured activation energies of eight whole etches of Si and SiO₂, and missed our mark. Three of those, all by halogens or their atoms, had a stage for which no path to a stable product was found, and the other five were off by 0.8 eV on average (about 80%). These checks, and any counts of repeated searches, are from calculations in our DFT code, another code. The quickest 26 of 28 steps that were searched afresh in both codes had the same sort of outcome, though in one a search found only a part of the path. Their r²SCAN+rVV10 barriers and other energies differed by a mean 0.018 eV (under 2%), and by at most 0.05 eV but for two reaction energies (0.13 and 0.28 eV), whose searches probably found different products. The other 2 weren't compared. RPBE has no dispersion term, so can put a state that dispersion binds, as it does a large adsorbed molecule, far too high. The methods' agreement is therefore also counted without it. A value “on a cluster” is a hybrid's on the slab, corrected to the named method on a cluster that is cut from it, and so isn't independent of that hybrid's."}], "members": [{"member": "Br₂", "note": "Its own record lists a doubt. A search for the etchant's first reaction there has a record of its own. Its layer is crowded, and the value includes that strain or its relief.", "r²SCAN+rVV10": -0.26, "HSE06-D3(BJ)": -0.28, "rev-vdW-DF2": -0.25, "RPBE": 0.18}, {"member": "F₂", "note": "Its own record lists a doubt. Its layer is crowded, and the value includes that strain or its relief.", "r²SCAN+rVV10": -0.17, "CCSD(T) on a cluster": -0.06, "HSE06-D3(BJ)": -0.02, "rev-vdW-DF2": -0.17, "RPBE": 0.07, "ωB97M-V on a cluster": -0.04}, {"member": "HF", "note": "Its own record lists a doubt. Its layer is crowded, and the value includes that strain or its relief.", "r²SCAN+rVV10": -0.2, "CCSD(T) on a cluster": -0.13, "HSE06-D3(BJ)": -0.14, "rev-vdW-DF2": -0.15, "RPBE": 0.06, "ωB97M-V on a cluster": -0.15}, {"member": "H₂O", "note": "Its own record lists a doubt. Its layer is crowded, and the value includes that strain or its relief.", "r²SCAN+rVV10": -0.32, "CCSD(T) on a cluster": -0.08, "HSE06-D3(BJ)": -0.17, "rev-vdW-DF2": -0.27, "RPBE": 0.42, "ωB97M-V on a cluster": -0.2}], "agreement": {"margin": 0.03, "all methods but RPBE and CCSD(T) on a cluster and ωB97M-V on a cluster": {"on_each_member's_sign": {"agree": 3, "disagree": 0, "too_close_to_tell": 1}, "on_each_pair's_order": {"agree": 3, "disagree": 1, "too_close_to_tell": 2}}, "all methods": {"on_each_member's_sign": {"agree": 0, "disagree": 4}, "on_each_pair's_order": {"agree": 0, "disagree": 5, "too_close_to_tell": 1}}, "HSE06-D3(BJ) against r²SCAN+rVV10": {"on_each_member's_sign": {"agree": 3, "disagree": 0, "too_close_to_tell": 1}, "on_each_pair's_order": {"agree": 3, "disagree": 1, "too_close_to_tell": 2}, "mean_difference": 0.085, "mean_absolute_difference_as_percent_of_the_mean_size": 40.0, "mean_absolute_difference_in_changes_between_members_as_percent_of_their_mean_size": 117.6}, "rev-vdW-DF2 against r²SCAN+rVV10": {"on_each_member's_sign": {"agree": 4, "disagree": 0}, "on_each_pair's_order": {"agree": 4, "disagree": 0, "too_close_to_tell": 2}, "mean_difference": 0.0275, "mean_absolute_difference_as_percent_of_the_mean_size": 11.6, "mean_absolute_difference_in_changes_between_members_as_percent_of_their_mean_size": 37.3}, "RPBE against r²SCAN+rVV10": {"on_each_member's_sign": {"agree": 0, "disagree": 4}, "on_each_pair's_order": {"agree": 0, "disagree": 5, "too_close_to_tell": 1}, "mean_difference": 0.42, "mean_absolute_difference_as_percent_of_the_mean_size": 176.8, "mean_absolute_difference_in_changes_between_members_as_percent_of_their_mean_size": 329.4}, "CCSD(T) on a cluster against r²SCAN+rVV10": {"on_each_member's_sign": {"agree": 3, "disagree": 0}, "on_each_pair's_order": {"agree": 0, "disagree": 1, "too_close_to_tell": 2}, "mean_difference": 0.14, "mean_absolute_difference_as_percent_of_the_mean_size": 60.9, "mean_absolute_difference_in_changes_between_members_as_percent_of_their_mean_size": 113.3}, "ωB97M-V on a cluster against r²SCAN+rVV10": {"on_each_member's_sign": {"agree": 3, "disagree": 0}, "on_each_pair's_order": {"agree": 2, "disagree": 0, "too_close_to_tell": 1}, "mean_difference": 0.1, "mean_absolute_difference_as_percent_of_the_mean_size": 43.5, "mean_absolute_difference_in_changes_between_members_as_percent_of_their_mean_size": 53.3}}}, {"quantity": "the reaction energy, in eV", "methods_and_checks": [{"for": ["Br₂"], "about": "Plane-wave PAW DFT on slabs in VASP 6.6.1, with no zero-point terms. A learned potential proposed the structures, r²SCAN+rVV10 converged them, and any other method is a single point on those. Where 17 saddles from the same search were set against experiments, mostly for small molecules on silicon and metals, r²SCAN+rVV10's energy from the gas was off by 0.38 eV on average (70% of their mean size), and too low in 16. Against seven measured activation energies of eliminations from silanes, halodisilanes and germanes in the gas, r²SCAN+rVV10 with zero-point terms was off by 0.18 eV on average (8%), and missed our mark on the changes between like reactions (0.28 eV off, or about 100% of their mean size). On those molecules ωB97M-V (7%) and CCSD(T) (5%) met our marks. The highest step of one atom's removal didn't predict the measured activation energies of eight whole etches of Si and SiO₂, and missed our mark. Three of those, all by halogens or their atoms, had a stage for which no path to a stable product was found, and the other five were off by 0.8 eV on average (about 80%). These checks, and any counts of repeated searches, are from calculations in our DFT code, another code. The quickest 26 of 28 steps that were searched afresh in both codes had the same sort of outcome, though in one a search found only a part of the path. Their r²SCAN+rVV10 barriers and other energies differed by a mean 0.018 eV (under 2%), and by at most 0.05 eV but for two reaction energies (0.13 and 0.28 eV), whose searches probably found different products. The other 2 weren't compared. RPBE has no dispersion term, so can put a state that dispersion binds, as it does a large adsorbed molecule, far too high. The methods' agreement is therefore also counted without it."}, {"for": ["F₂", "HF", "H₂O"], "about": "Plane-wave PAW DFT on slabs in VASP 6.6.1, with no zero-point terms. A learned potential proposed the structures, r²SCAN+rVV10 converged them, and any other method is a single point on those. Where 17 saddles from the same search were set against experiments, mostly for small molecules on silicon and metals, r²SCAN+rVV10's energy from the gas was off by 0.38 eV on average (70% of their mean size), and too low in 16. Against seven measured activation energies of eliminations from silanes, halodisilanes and germanes in the gas, r²SCAN+rVV10 with zero-point terms was off by 0.18 eV on average (8%), and missed our mark on the changes between like reactions (0.28 eV off, or about 100% of their mean size). On those molecules ωB97M-V (7%) and CCSD(T) (5%) met our marks. The highest step of one atom's removal didn't predict the measured activation energies of eight whole etches of Si and SiO₂, and missed our mark. Three of those, all by halogens or their atoms, had a stage for which no path to a stable product was found, and the other five were off by 0.8 eV on average (about 80%). These checks, and any counts of repeated searches, are from calculations in our DFT code, another code. The quickest 26 of 28 steps that were searched afresh in both codes had the same sort of outcome, though in one a search found only a part of the path. Their r²SCAN+rVV10 barriers and other energies differed by a mean 0.018 eV (under 2%), and by at most 0.05 eV but for two reaction energies (0.13 and 0.28 eV), whose searches probably found different products. The other 2 weren't compared. RPBE has no dispersion term, so can put a state that dispersion binds, as it does a large adsorbed molecule, far too high. The methods' agreement is therefore also counted without it. A value “on a cluster” is a hybrid's on the slab, corrected to the named method on a cluster that is cut from it, and so isn't independent of that hybrid's."}], "members": [{"member": "Br₂", "note": "Its own record lists a doubt. A search for the etchant's first reaction there has a record of its own. Its layer is crowded, and the value includes that strain or its relief.", "r²SCAN+rVV10": -1.65, "HSE06-D3(BJ)": -1.69, "rev-vdW-DF2": -1.53, "RPBE": -0.31}, {"member": "F₂", "note": "Its own record lists a doubt. Its layer is crowded, and the value includes that strain or its relief.", "r²SCAN+rVV10": -8.44, "CCSD(T) on a cluster": -8.4, "HSE06-D3(BJ)": -8.08, "rev-vdW-DF2": -7.84, "RPBE": -7.13, "ωB97M-V on a cluster": -8.5}, {"member": "HF", "note": "Its own record lists a doubt. Its layer is crowded, and the value includes that strain or its relief. It's to the lowest product found, which is at another bond or site than the path. The path's own is -1.88 eV in r²SCAN+rVV10.", "r²SCAN+rVV10": -2.07, "HSE06-D3(BJ)": -1.77, "rev-vdW-DF2": -1.75, "RPBE": -1.43}, {"member": "H₂O", "note": "Its own record lists a doubt. Its layer is crowded, and the value includes that strain or its relief. It's to the lowest product found. The path's own is -1.63 eV in r²SCAN+rVV10. ", "r²SCAN+rVV10": -1.84, "HSE06-D3(BJ)": -1.61, "rev-vdW-DF2": -1.56, "RPBE": -1.06}], "agreement": {"margin": 0.03, "all methods but RPBE and CCSD(T) on a cluster and ωB97M-V on a cluster": {"on_each_member's_sign": {"agree": 4, "disagree": 0}, "on_each_pair's_order": {"agree": 5, "disagree": 1}}, "all methods": {"on_each_member's_sign": {"agree": 4, "disagree": 0}, "on_each_pair's_order": {"agree": 5, "disagree": 1}}, "HSE06-D3(BJ) against r²SCAN+rVV10": {"on_each_member's_sign": {"agree": 4, "disagree": 0}, "on_each_pair's_order": {"agree": 5, "disagree": 1}, "mean_difference": 0.212, "mean_absolute_difference_as_percent_of_the_mean_size": 6.6, "mean_absolute_difference_in_changes_between_members_as_percent_of_their_mean_size": 6.2}, "rev-vdW-DF2 against r²SCAN+rVV10": {"on_each_member's_sign": {"agree": 4, "disagree": 0}, "on_each_pair's_order": {"agree": 5, "disagree": 0, "too_close_to_tell": 1}, "mean_difference": 0.33, "mean_absolute_difference_as_percent_of_the_mean_size": 9.4, "mean_absolute_difference_in_changes_between_members_as_percent_of_their_mean_size": 7.2}, "RPBE against r²SCAN+rVV10": {"on_each_member's_sign": {"agree": 4, "disagree": 0}, "on_each_pair's_order": {"agree": 6, "disagree": 0}, "mean_difference": 1.02, "mean_absolute_difference_as_percent_of_the_mean_size": 29.1, "mean_absolute_difference_in_changes_between_members_as_percent_of_their_mean_size": 12.8}}}]}